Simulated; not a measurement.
{"formula": "Li3TaO4", "space_group": "C2/c", "property": "vacancy", "of": {"defect": "O vacancy", "site": ["O", "8f", 0.1657, 0.3761, 0.8625], "charge": 0}, "method": {"name": "r²SCAN supercell, relaxed in a fixed cell", "program": "dft", "known_error": "In 25 pure metals the vacancy's energy was 0.3 eV from the measured one on average and up to 1.1 eV off, and O's in twelve oxides 0.8 eV and up to 1.9; no alloy or metallic compound was checked, and of magnetic compounds only two oxides, whose O vacancies were 0.3 and 0.9 eV too high."}, "notes": ["It is in a supercell of 128 atoms that repeats every 9.3 Å.", "In the compound the chemical potential of O is at most its element's, and wherever it is lower, the vacancy costs less by as much.", "Only the neutral defect was calculated, though in a crystal with a gap a charged one may cost less.", "An element's sites are numbered in the order in which the structure lists them.", "The values leave out spin–orbit coupling.", "The remaining notes are on the crystal's structure and ground state.", "In a wide-gap oxide of Ti, V, Nb, Ta, Mo or W, the gap in r²SCAN is typically 0 to 15% below the measured edge of absorption, by our tests."], "values": {"formation_energy_with_its_atom_put_in_its_element_eV": 6.55, "the_same_with_no_atom_moved_eV": 6.73, "element_as": "O₂ molecules", "change_of_net_moment_muB": 0.0}, "structure": {"cell": {"a": 8.481, "b": 8.495, "c": 9.28, "beta": 117.08}, "sites": [["Li", "8f", 0.0411, 0.1021, 0.1251], ["Li", "8f", 0.1809, 0.3767, 0.3636], ["Li", "8f", 0.1868, 0.1186, 0.8863], ["Ta", "8f", 0.0796, 0.3583, 0.6248], ["O", "8f", 0.0578, 0.3905, 0.1126], ["O", "8f", 0.0605, 0.1373, 0.6178], ["O", "8f", 0.1657, 0.3761, 0.8625], ["O", "8f", 0.1956, 0.1249, 0.3678]], "relaxed_in": "r²SCAN", "starting_structure": "a measured one from the Crystallography Open Database"}, "ground_state": {"method": "r²SCAN", "program": "dft", "energy_above_hull_meV_per_atom": 0, "magnetic_order": "none"}, "notes_on_the_results": {"notes": ["Of the sites that DFT relaxed, the cheapest is O3.", "Relaxing moves the nearest atoms: 2 Ta by 0.02 Å inwards on average; 3 Li by 0.11 Å outwards on average.", "The crystal's gap in r²SCAN is 5.15 eV, and the vacancy leaves 2.0 electrons in it, about 3.0 eV above the valence band.", "A learned potential (PET-OMat) gave DFT its first guesses, and found no other low minimum by pushing the atoms around this vacancy. Also relaxed: O1, 0.04 eV higher (its largest move is Li's 0.15 Å and its highest filled level lies about 3.1 eV above the valence band); O2, 0.65 eV higher (its largest move is Li's 0.21 Å and its highest filled level lies about 3.4 eV above the valence band); O4, 0.66 eV higher (its largest move is Li's 0.21 Å and its highest filled level lies about 3.4 eV above the valence band)."]}, "run_times": {"this_property": ["The learned potential PET-OMat, relaxations of a supercell with a vacancy (127 atoms, 4 defect positions): 2.8 min on 16 vCPUs (Intel Xeon).", "r²SCAN relaxation in a fixed cell, 5 runs (9 k-points): from 4.7 min (128 atoms, 4 steps) to 31 min (127 atoms, 15 steps) on 16 vCPUs, summing to 86 min.", "r²SCAN single point, 15 runs: from 4 s (32 atoms, 72 k-points) to 7.9 min (127 atoms, 9 k-points, spin-polarised) on 16 vCPUs, summing to 47 min.", "r²SCAN single point (32 atoms, 36 k-points): 7 s on 4 vCPUs (AMD EPYC).", "Together these used 36 vCPU-hours.", "Its runs, timed or not, include those on the perfect crystal, but not any shared ones behind its element's energy."]}}